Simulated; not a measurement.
{"formula": "ZnTe", "space_group": "F-43m", "property": "sound speeds, the Debye temperature, and rough estimates of the thermal conductivity", "method": {"name": "Christoffel's equation for sound, starting from the crystal as relaxed in PBE+D3", "program": "dft", "run_in": "PBE+D3", "by_quantity": ["Debye temperature, longitudinal speed of sound, transverse speed of sound: PBE+D3, from the elastic constants"], "in_general": "The elastic constants, from strained cells in the ground state's own method, give the speeds and the Debye temperature. Cahill's model gives the conductivity of a glass, and Slack's formula a rough one for the crystal, with no scattering calculated and the anharmonicity guessed from Poisson's ratio. In our test on 51 measured crystals, with r²SCAN's elastic constants, Slack's was typically off by a factor of 2.6, either way. The ground state's own program gives the stresses. Our own scripts fit the elastic constants to them, and apply the published formulas."}, "values": {"longitudinal_sound_speed_of_a_polycrystal_in_km/s": 3.75, "shear_sound_speed_of_a_polycrystal_in_km/s": 2.01, "Debye_mean_of_the_sound_speeds_in_km/s": 2.22, "highest_sound_speed_in_any_direction_in_km/s": 4.0, "lowest_sound_speed_in_any_direction_in_km/s": 1.6, "acoustic_impedance_of_a_polycrystal_in_MRayl": 21.3, "Debye_temperature_from_the_elastic_constants_in_K": 218, "least_lattice_thermal_conductivity_at_300_K_by_Cahill's_model_in_W/(m_K)": 0.45, "lattice_thermal_conductivity_at_300_K_by_Slack's_formula_in_W/(m_K)": 6.4}, "structure": {"cell": {"a": 6.086}, "sites": [["Zn", "4a", 0, 0, 0], ["Te", "4c", 0.25, 0.25, 0.25]], "relaxed_in": "PBE+D3", "starting_structure": "a measured one from the Crystallography Open Database"}, "notes_on_the_results": {"notes": ["Sound, from the elastic constants by the DFT code's PBE+D3: in a polycrystal 3.75 km/s lengthwise and 2.01 in shear, from a bulk modulus of 49.1 GPa, a shear modulus of 23.0 GPa and a density of 5.69 g/cm³. Its acoustic impedance is 21.3 MRayl.", "The three waves' speeds in km/s are 3.47, 2.34 and 2.34 along a. Over all directions they range from 1.60 to 4.00.", "Debye temperature: 218 K, from a mean speed of 2.22 km/s, which is over the single crystal's directions and weights the slowest waves most.", "Cahill's model gives 0.45 W/(m K) at 300 K for the conductivity that its lattice would have as a glass, which is roughly the least that it could have.", "Slack's formula gives 6.4 W/(m K) at 300 K, for 2 atoms in the primitive cell and a Grüneisen parameter of 1.76, which is only guessed from Poisson's ratio, 0.30. No scattering of phonons was calculated."]}, "run_times": {"this_calculation": ["PBE+D3 relaxation in a fixed cell for the elastic constants, 2 runs (2 atoms, 7×7×7 k-mesh, 3 steps): 5 to 6 s each on 4 vCPUs (Intel Xeon)."]}}